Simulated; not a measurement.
{"formula": "KIO4", "space_group": "I4_1/a", "property": "the electronic and static permittivities, Born charges and optical vibrations at Γ", "method": {"name": "the dielectric response, starting from the crystal as relaxed in B3LYP", "program": "our DFT code", "run_in": "B3LYP", "as_run": ["Our DFT code calculated the response to a field and the vibrations at Γ by perturbation theory in B3LYP, for the relaxed crystal. The force constants come from a coarser k-mesh than usual, and are corrected by the change that r²SCAN shows between the two."], "by_quantity": ["birefringence: B3LYP, of the electrons alone, at long wavelengths; in size", "refractive index: B3LYP, of the electrons alone, at long wavelengths"], "in_general": "Perturbation theory gives the electronic permittivity and, except in most magnets, the Born charges. Where it can't take the ground state's functional, another stands in. Harmonic vibrations give the ions' part. Against measurements, r²SCAN's electronic permittivity was typically 5% off (HSE06's 2%), at worst 31% high or 66% low, and the top frequency 3%. Across 120 crystals, r²SCAN's static permittivity was typically 4% off below 20, and 21% above. Our DFT code gives the electrons' response and force constants. A repeat uses VASP. Our own scripts take slopes where runs give only forces or Berry phases, impose symmetry and sum rules, find the modes, and apply Gonze and Lee's formulas."}, "notes": ["Our DFT code calculated the response to a field and the vibrations at Γ by perturbation theory in B3LYP, for the relaxed crystal. The force constants come from a coarser k-mesh than usual, and are corrected by the change that r²SCAN shows between the two."], "structure": {"origin_choice": 2, "cell": {"a": 5.859, "c": 12.874}, "sites": [["K", "4a", 0, 0.25, 0.125], ["I", "4b", 0, 0.25, 0.625], ["O", "16f", 0.1272, 0.0328, 0.7024]], "relaxed_in": "B3LYP", "starting_structure": "a calculated one from the Materials Project"}, "values": {"electronic_permittivity": 2.46, "static_permittivity": 5.9, "refractive_index": 1.568, "birefringence": 0.022, "lowest_optical_vibration_at_Γ_in_cm⁻¹": 66, "highest_vibration_at_Γ_without_the_longitudinal_shift_in_cm⁻¹": 844, "highest_vibration_at_Γ_with_the_longitudinal_shift_in_cm⁻¹": 866}, "notes_on_the_results": {"notes": ["Electronic permittivity ε∞, with the ions held: 2.44 in the plane of a and b and 2.51 along c, with a mean of 2.46. Well below the gap and above the vibrations, the mean gives a refractive index of 1.568, and the birefringence is 0.022, with the higher index for a field along c.", "Born charges in e, as means over directions: K +1.31, I +3.22, O −1.13 (principal values −1.56, −0.96 and −0.89).", "Static permittivity, with the ions free and the cell held: 6.10 in the plane of a and b and 5.63 along c, with a mean of 5.94. Of the 3.48 that the ions add to the mean, 1.14 comes from the vibration at 95 cm⁻¹ (kinetic energy 75% O and 24% K), 0.84 from that at 112 cm⁻¹ (59% K and 33% O) and 0.63 from that at 103 cm⁻¹ (83% K and 12% I). The polar vibrations' mean frequency, weighted by what each adds and taken over inverse squares, is 115 cm⁻¹.", "Optical vibrations at Γ, without the longitudinal shift, run from 66 to 844 cm⁻¹, and number 33. The lowest one's kinetic energy is 66% I, 24% O and 11% K, and the highest one's 84% O and 16% I. With the field that a long polar wave brings, the highest frequency in any direction is 866 cm⁻¹."]}, "run_times": {"this_calculation": ["Our DFT code, B3LYP DFPT Γ-point phonons with their ground state (12 atoms, 16 k-points): 16 min on 16 vCPUs (Intel Xeon).", "Our DFT code, r²SCAN DFPT Γ-point phonons with their ground state (12 atoms, 16 k-points): 95 s on 4 vCPUs (Intel Xeon).", "Our DFT code, r²SCAN DFPT Γ-point phonons with their ground state (12 atoms, 4×4×4 k-mesh): 82 s on 16 vCPUs (AMD EPYC).", "Our DFT code, B3LYP single point (12 atoms, 16 k-points): 39 s on 16 vCPUs (AMD EPYC).", "Our DFT code, B3LYP DFPT permittivity and Born charges with their ground state (12 atoms, 16 k-points): 1.8 min on 16 vCPUs (AMD EPYC).", "Together these used 5.4 vCPU-hours."]}}